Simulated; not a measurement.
{"formula": "Na3(SeO4)F", "space_group": "P-43m", "property": "effective masses", "method": {"name": "r²SCAN without spin–orbit coupling or phonons, as the bare bands' conductivity masses, averaged over each edge's carriers at 300 K", "program": "The DFT code and BoltzTraP2 26.3.1", "known_error": "We have no test on bands as narrow as its holes', whose masses depend strongly on the functional, and whose real carriers often hop as small polarons, while in our tests the electrons' masses of 12 semiconductors were 8% off HSE06's."}, "notes": ["The distance to the next band is the least at one k-point, among the states within 0.1 eV of the edge.", "The remaining notes are on the crystal's structure and ground state.", "The gap in r²SCAN is typically 20 to 30% too narrow, by our tests."], "values": {"electron_mass_mₑ": 0.58, "electron_density_of_states_mass_mₑ": 0.57, "effective_density_of_conduction_states_at_300_K_per_cm3": 1.1e+19, "conduction_bottom_at": "Γ", "distance_to_the_next_conduction_band_eV": 3.44, "hole_mass_mₑ": 14, "hole_density_of_states_mass_mₑ": 37, "effective_density_of_valence_states_at_300_K_per_cm3": 5.7e+21, "valence_top_at": "X", "distance_to_the_next_valence_band_eV": 0.0}, "structure": {"cell": {"a": 4.998}, "sites": [["Na", "3c", 0, 0.5, 0.5], ["Se", "1a", 0, 0, 0], ["O", "4e", 0.19, 0.19, 0.19], ["F", "1b", 0.5, 0.5, 0.5]], "relaxed_in": "r²SCAN", "starting_structure": "a calculated one, made by putting other elements into a structure from the Materials Project or the Crystallography Open Database and relaxing it with the learned potential PET-OMat"}, "ground_state": {"method": "r²SCAN", "program": "dft", "energy_above_hull_meV_per_atom": 38, "magnetic_order": "none"}, "notes_on_the_results": {"notes": ["Two bands meet at the valence top, to within 5 meV."]}, "run_times": {"this_property": ["r²SCAN single point with band energies, 3 runs (9 atoms, 5×5×5 k-mesh): from 9 s (bands at 28 k-points) to 20 s (bands at 95 k-points) on 4 vCPUs (Intel Xeon), summing to 47 s.", "r²SCAN single point with band energies, 2 runs (9 atoms, 5×5×5 k-mesh, bands at 320 k-points): 11 to 16 s each on 16 vCPUs (Intel Xeon).", "BoltzTraP2, band interpolation and Boltzmann transport (9 atoms, 7 bands, 230 irreducible k-points): 8 s on 4 vCPUs (AMD EPYC).", "Together these used 11 vCPU-minutes."]}}